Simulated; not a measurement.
{"formula": "Ti11Co4Ga9", "space_group": "Cmmm", "property": "relaxed structure and formation energy", "method": {"name": "r²SCAN", "program": "dft", "known_error": "On magnetic metals in our tests, it missed measured formation enthalpies by 0.08 eV per atom and volumes by 2% on average. Its competing phases and elements may have used any of our builds. Put on one zero, their energies agreed within 0.13 meV per atom in nine of ten, but about one magnetic run in fifty ended in another state."}, "notes": ["A learned potential took the relaxation's first steps, and DFT finished it. No distortion of lower symmetry was looked for, except any that an order of spins or orbitals brings, so the crystal may be unstable against one.", "The hull is built from a list of measured and predicted phases of these elements, in the same method. Most of those were relaxed by a learned potential and then loosely by DFT, which in a few left the potential's cell as it was.", "In our tests the cohesive energies of 22 transition metals missed by 0.4 eV per atom on average, and a compound carries its elements' errors in proportion.", "The states at the Fermi level are averaged over about 0.1 eV.", "A label such as Ti1 counts that element's sites, in the structure's order.", "The formation energy is relative to ω-Ti (lower in r²SCAN than its usual form), ferromagnetic fcc Co (lower in r²SCAN than its usual form) and α-Ga.", "Our list of phases has no other structure of this formula, so none was compared.", "r²SCAN puts the magnetic metals Cr, Fe and Co too low in energy beside many of their compounds, so one that has been made can seem unstable, most of all where that element is among its competing phases. In our tests, the formation energies of CoSb, Co₂P, Zr₂Co, HfCo₂, FeGe, FeSi and Cr₃Si lay about 0.1 to 0.2 eV per atom above measured ones, but those of Pt's alloys with Cr or Fe (CrPt₃, FePt, FePt₃ and Fe₃Pt) lay about as far below.", "r²SCAN can give a metal moments that are too large, or that the real one lacks, and can choose the wrong order."], "caution": "Some of these results are doubtful; see the notes after them.", "structure": {"cell": {"a": 12.598, "b": 18.876, "c": 2.969}, "sites": [["Ti", "2a", 0, 0, 0], ["Ti", "4g", 0.3134, 0, 0], ["Ti", "4i", 0, 0.1552, 0], ["Ti", "4i", 0, 0.3759, 0], ["Ti", "8p", 0.2361, 0.1758, 0], ["Co", "8q", 0.1543, 0.3975, 0.5], ["Ga", "2c", 0.5, 0, 0.5], ["Ga", "8q", 0.1036, 0.264, 0.5], ["Ga", "8q", 0.147, 0.0715, 0.5]], "relaxed_in": "r²SCAN", "before_relaxation": {"source": "a calculated one from the Alexandria database", "space_group": "Cmmm", "cell": {"a": 12.601, "b": 18.911, "c": 3.011}, "sites": [["Ti", "2a", 0, 0, 0], ["Ti", "4g", 0.3141, 0, 0], ["Ti", "4i", 0, 0.1559, 0], ["Ti", "4i", 0, 0.3765, 0], ["Ti", "8p", 0.2377, 0.1745, 0], ["Co", "8q", 0.1551, 0.3969, 0.5], ["Ga", "2c", 0.5, 0, 0.5], ["Ga", "8q", 0.1045, 0.2632, 0.5], ["Ga", "8q", 0.1459, 0.0719, 0.5]]}}, "values": {"formation_energy_eV_per_atom": -0.5, "energy_above_hull_meV_per_atom": 14, "cohesive_energy_eV_per_atom": 4.5, "band_gap_eV": 0.0, "states_at_fermi_level_per_eV_per_atom": 0.45, "unenhanced_sommerfeld_coefficient_mJ_per_K2_per_mol_of_atoms": 1.05, "density_g_per_cm3": 6.54, "volume_Å3_per_atom": 14.71, "magnetic_order": "ferrimagnetic", "kind_of_order_is_decided_in_this_method": false, "net_moment_μB_per_formula_unit": 1.45, "dimensions_of_bonding": 3, "is_polar": false, "nearest_neighbours_Å": {"Ti–Co": 2.46, "Co–Ga": 2.57, "Ti–Ga": 2.71}, "neighbours": {"Ti1": "8 Ga at 2.73 Å and 4 Ti (2 at 2.93 and 2 at 2.97 Å) [cuboctahedron]", "Ti2 and Ti4": "4 Co at 2.47 to 2.48 Å, 6 Ga at 2.77 to 2.90 Å and 2 Ti at 2.97 Å", "Ti3": "8 Ga at 2.85 Å and 5 Ti (1 at 2.93, 2 at 2.97 and 2 at 3.00 Å)", "Ti5": "2 Co at 2.46 Å (74° apart), 6 Ga (2 at 2.71, 2 at 2.75 and 2 at 2.79 Å) and 4 Ti (1 at 2.82, 2 at 2.97 and 1 at 3.00 Å) [anticuboctahedron]", "Co": "6 Ti (2 at 2.46, 2 at 2.47 and 2 at 2.48 Å) and 3 Ga (1 at 2.57, 1 at 2.60 and 1 at 2.74 Å)", "Ga1": "4 Co at 2.74 Å, 8 Ti (4 at 2.77 and 4 at 2.78 Å) and 2 Ga at 2.97 Å", "Ga2": "1 Co at 2.60 Å, 3 Ga (1 at 2.61 and 2 at 2.97 Å) and 8 Ti at 2.75 to 2.89 Å [anticuboctahedron]", "Ga3": "1 Co at 2.57 Å, 3 Ga (1 at 2.70 and 2 at 2.97 Å) and 8 Ti at 2.71 to 2.90 Å [anticuboctahedron]"}, "shortest_distances_of_other_pairs_Å": {"Co–Co": 2.97}, "lowest_mixture_of_other_formulas": [{"formula": "Ti5Ga3", "space_group": "I4/mcm", "share_of_atoms": 0.333, "formation_energy_eV_per_atom": -0.507, "structure_is_from": "the Materials Project"}, {"formula": "TiGa", "space_group": "P4/mmm", "share_of_atoms": 0.333, "formation_energy_eV_per_atom": -0.527, "structure_is_from": "the Materials Project"}, {"formula": "Co2TiGa", "space_group": "Fm-3m", "share_of_atoms": 0.333, "formation_energy_eV_per_atom": -0.509, "structure_is_from": "the Materials Project"}], "energy_above_that_mixture_meV_per_atom": 14}, "notes_on_the_results": {"notes": ["The relaxed crystal is itself among the listed phases, one from Alexandria.", "The magnetic order is undecided, since the lowest states are too close to rank with confidence.", "In its magnetic order, a distortion shifts atoms by up to 0.02 Å, which is averaged out in the structure that is given."]}, "run_times": {"relaxation_and_ground_state": ["The learned potential PET-OMat, first guess at the structure, which DFT may not use (24 atoms): 10 s on 4 vCPUs (AMD EPYC).", "r²SCAN single point, 21 runs: from 28 s (24 atoms, 108 k-points, light settings) to 8.2 min (48 atoms, 48 k-points, spin-polarised, light settings) on 4 vCPUs, summing to 80 min.", "r²SCAN relaxation (24 atoms, 108 k-points, spin-polarised, 5 steps): 2.2 min on 4 vCPUs (AMD EPYC 9R45).", "r²SCAN relaxation, 2 runs (spin-polarised): 1.8 min (24 atoms, 126 k-points, 5 steps) and 1.9 min (48 atoms, 56 k-points, 7 steps) on 16 vCPUs (AMD EPYC).", "r²SCAN single point, 3 runs (48 atoms, spin-polarised, light settings): from 7.5 min (48 k-points) to 15 min (54 k-points) on 4 vCPUs (Intel Xeon), summing to 33 min.", "r²SCAN single point with band energies (48 atoms, 120 k-points, bands at 102 k-points, spin-polarised): 10 s on one H100 GPU.", "Together these used 8.7 vCPU-hours and 10 s of an H100."]}}